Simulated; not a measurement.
{"film": "amorphous In–Ga–Zn oxide (In:Ga:Zn = 2:2:1)", "defect": "a proton", "series": "Protons in whole cells of amorphous In–Ga–Zn oxides, from film to film", "method": "Plane-wave PAW DFT in our DFT code, at the one k-point (¼, ¼, ¼) and at the film's own fixed lattice. r²SCAN found the structures, with the middle of a smooth cutoff at 330 eV in the searches and then at 540 eV. HSE06, DD-PBE0 and HISS are single points at those structures, at 510 eV. DD-PBE0 has 1/ε∞ = 0.278 of exact exchange, by the film's calculated ε∞, and HISS is a double range-separated hybrid. An even number of electrons was relaxed without spin, and then tested for a lower magnetic state in r²SCAN, but not in the hybrids. \"HSE06, relaxed\" has each structure converged again in HSE06. The search alone was at the k-point (½, ½, ½). A site is named by the metals about its O in the perfect film. The proton was relaxed from three starts on every O, and from more on the lower ones, with no anneal of the film. The hydride was relaxed in holes throughout the cell, and again about the lowest. A minimum or a hop wasn't kept if its atoms that move over 0.5 Å are 20 or more, and form a chain across the cell, and so join their own images. A glass can relax for good when it's disturbed. So at low or limiting minima the defect was undone and the film relaxed, and any gain of over 0.05 eV was added back there, and at each minimum that is nearer to that film than to the first. That test can miss a gain, so a low site may still owe some of its depth to one. It can also find a gain that a form hadn't taken, which puts that form too high. At −1, H was also searched throughout the cell as a hydroxyl beside two electrons that metals trap, mostly by drawing two metals together as the O between them made way. That search was at (¼, ¼, ¼), and passed over any form whose undoing left the glass itself lower. Each such form has its own correction for images. It had no hops, so how fast it arises is unknown. The table's energies are r²SCAN single points at 540 eV on the search's structures. An O's lowest minimum may also be one that the search for hops came upon, and the low sites were searched hardest. The cell's lowest were relaxed again at 540 eV. A linear fit of ours, of the hybrids' energies to interatomic distances, then picked any further minima of charge +1 that a hybrid might put under the lowest, and up to three of those were converged too. One was passed over if it lay in another relaxed film, or if its own or a neighbour's undoing showed a gain in r²SCAN, or by that fit one of over half its depth in a hybrid. No value is the fit's. A formation energy has the Fermi level at the same method's conduction edge, with the atoms at rest, counts O from ½O₂ and H from ½H₂, and has Kumagai and Oba's correction for a charge's images, as the mean over the cell's converged structures at that charge. The level is the Fermi level at which the lowest forms that were found at the two charges tie, wherever they lie in the cell. It's counted from that edge, so one in the gap is negative. Lengths, charges and harmonic wavenumbers are r²SCAN's. In, Ga and Zn count as bonded to O within 2.65, 2.35 and 2.5 Å, and to H within 2.45, 2.2 and 2.25. A bond to O is broken or made if it passes that by 0.15 Å on both sides.", "film's_making": "The film is modelled by 8 cubic, periodic and stoichiometric cells of 168 atoms, with no surface and no hydrogen of their own. A learned potential cooled each from a melt, at 10 K/ps from 1,900 to 700 K, at no pressure. r²SCAN relaxed the cells to zero pressure, though a cube keeps a shear stress of about 1 GPa, and aged them: it put a vacancy (neutral, and +2) or a proton at each O, or a hydride beside each metal atom, relaxed, undid that and relaxed again, and kept any form that was over 0.04 eV lower with no O–O or metal–metal bond. A wider search can still find lower ones. A sputtered or ALD film isn't made so, and its structure may differ.", "known_errors": "In six cells of different compositions, r²SCAN's search for the proton went on with more starts at every O and about 70% more hops, which lowered the lowest site in one, by 0.06 eV. An anneal by a learned potential, of 32 ps at up to 900 K, then led to a deeper site in two, by 0.12 and 0.18 eV (9 and 15% of the long-range barrier), or in all six, by up to 0.5, if changes that span the cell count. None of those cells was of lowered density. Some of a site's depth in a hybrid may be a gain of the film's that r²SCAN lacks. The remaining tests were of defects at single sites in such films. Forms in five compositions were relaxed again in cells eight times as large, in r²SCAN at the lower cutoff and with no new search. Some bare vacancies then gave their electrons to the band, and fell by 0.4 to 1.5 eV (30% of r²SCAN's gap or more), so the small cell can hold forms that a film wouldn't. They were all three neutral ones whose filled level lay within 0.3 eV of the conduction edge, three of 13 from there to 0.7, and seven of nine at +1 within 0.6, but none of 13 deeper forms. With electrons kept at the defect, 39 levels moved by 0.05 eV (root mean square; 4% of that gap), and 81 formation energies by 0.06, but 20 others, in which more than five atoms move over 0.5 Å, by 0.18 (15%). At the same structures, 16 r²SCAN levels differed in VASP by 0.04 eV, and 40 formation energies by 0.07 (root mean squares; 3 and 5% of the gap). From each method's conduction edge, 29 levels lay on average 0.57 eV higher in r²SCAN than in the RPA with G₀W₀'s edge, and 0.40 higher in HSE06 (19 and 14% of G₀W₀'s gap). DD-PBE0's and HISS's differed from the RPA's by 2 and 5% of it (root mean squares), though their gaps are 17% wider. Those tests were made before the hydroxyl was searched at −1. With about twice the starts its energy stayed within 0.05 eV at 17 of 24 sites, fell at six, by up to 0.3 eV (about 25% of r²SCAN's gap), and rose at one, by 0.4. A site then also starts from the whole cell's other minima, which lowered about one in eight, by a median of 0.3 eV and up to 1.2. Others may be missed by as much. In cells eight times as large, 20 forms with two electrons trapped beside one H were relaxed again too. Five of the nine whose filled level lay over r²SCAN's conduction edge or within 0.3 eV of it gave them to the band, but none of 11 deeper ones. With their electrons kept, their levels moved by 0.05 eV (root mean square; 3% of r²SCAN's gap). With the hydroxyl, 13 r²SCAN levels differed in VASP by 0.02 eV (2% of the gap), and 11 lay on average 0.57 eV over the RPA's, HSE06's 0.36 over, DD-PBE0's 0.04 under and HISS's 0.06 over (19, 12, 1 and 2% of G₀W₀'s gap). The correction for images puts its whole charge at the H, which by a model of two point charges lowers its level by about 0.02 eV.", "lab_check": "We found no measured thermodynamic level or formation energy of this defect in an amorphous film, so those and their trends with composition are unchecked. r²SCAN and HSE06 make H a shallow donor in crystalline ZnO, In₂O₃ and β-Ga₂O₃, as H or muonium is observed to be, while DD-PBE0 and HISS put its (+1/−1) level 0.3 eV under β-Ga₂O₃'s conduction edge. In dense amorphous InGaZnO₄ each method makes the lowest H⁺ stabler than the lowest H⁻ up to the conduction edge, in all eight cells, and in HSE06 no neutral atom was stable at any of 58 sites, as measured carriers and muons imply. A hydroxyl beside two trapped electrons, which was searched after that check, is stabler than the cell's lowest H⁺ at the edge in one of them in DD-PBE0 and HISS, and in none in r²SCAN or HSE06. With no bar set, H⁻'s filled level there (at the 50 or so sites where it stood out from the valence band) was on average 27% shallower in HSE06 than a measured state that grows with H but may be OH's, and 3 to 6% deeper in HISS and DD-PBE0. Five of hydrogen's harmonic wavenumbers in crystalline ZnO and In₂O₃ were 5.3% from measured ones in r²SCAN (root mean square, with the stretches' anharmonicity taken out), which just misses our bar of 5%. HSE06's gap of amorphous InGaZnO₄ is 21% under measured ones, and DD-PBE0's and HISS's are 8 to 9% over.", "cell": {"name": "cell 4", "atoms": "In28 Ga28 Zn14 O98", "side_Å": 13.07, "film's_density_g/cm³": 5.88, "defects_per_cm³": "4e+20"}, "table_in_r²SCAN": {"columns": "the O and its metals; and at its lowest minimum, H's distances to that O and to the next in Å, the furthest move of an atom of the film in Å, and the energy. Energies are in eV, over the table's lowest.", "rows": ["70 In2Ga 0.975 2.48 0.4 1.56", "71 In2Zn 0.972 2.62 0.2 0.27", "72 InGa2 0.994 1.85 0.6 1.14", "73 In3Ga 1.035 1.51 0.6 1.41", "74 InGaZn 0.976 2.11 1.2 0.79", "75 In2Zn 1.007 1.78 0.6 0.55", "76 In3Ga 0.997 1.72 1.1 0.92", "77 In2GaZn 0.998 1.62 0.4 1.22", "78 InGaZn 0.976 1.84 1.1 0.00", "79 InGa2 1.000 1.61 0.5 1.12", "80 In2Ga 1.009 1.70 0.3 0.66", "81 Ga2Zn 0.973 2.26 1.0 0.82", "82 In2GaZn 1.030 1.57 0.5 0.57", "83 In2Ga2 1.034 1.51 0.6 0.49", "84 In3Zn 0.988 1.78 0.5 1.21", "85 In2Ga 0.980 2.13 1.1 0.79", "86 In2Ga 0.976 2.02 0.3 0.38", "87 In4 0.992 1.68 0.5 1.14", "88 InGa2 0.967 2.24 0.4 0.60", "89 InGaZn 0.977 2.14 0.7 0.76", "90 In2Ga 0.985 1.93 0.7 0.26", "91 In3 0.966 2.38 0.2 0.68", "92 In2Ga 0.988 1.91 0.2 0.63", "93 InGa2 0.996 1.94 0.5 1.21", "94 InGa2 0.990 2.11 0.5 1.46", "95 InGa2 0.976 2.40 0.2 1.21", "96 InGaZn2 0.972 2.49 1.6 0.99", "97 In3 0.967 2.40 1.0 0.44", "98 InGaZn2 0.968 2.79 1.7 0.84", "99 InGa2Zn 1.010 1.49 0.8 0.73", "100 InGa2Zn 0.983 1.86 1.0 1.03", "101 In2Ga 0.990 1.76 0.8 0.85", "102 In2Ga 0.995 1.91 0.5 1.14", "103 In4 0.995 1.68 0.3 1.21", "104 In2Zn 0.996 1.79 0.4 0.30", "105 In3Ga 1.012 1.59 0.5 0.77", "106 InGaZn2 0.979 1.88 0.3 0.78", "107 InGaZn 1.026 1.59 0.3 0.89", "108 InGaZn 0.974 2.06 0.8 0.87", "109 In2Ga 0.995 1.79 0.3 0.88", "111 InGaZn2 0.975 2.12 2.4 0.08", "112 In3Zn 0.971 2.17 0.9 0.54", "113 InGaZn 0.993 1.72 1.3 0.22", "114 InGa2 0.984 1.97 0.4 1.19", "115 InGa2 0.975 2.63 0.2 1.37", "116 InGa2 0.987 1.92 0.5 1.01", "117 In2Ga 0.982 2.16 0.5 0.52", "118 In2Zn2 0.982 1.94 1.0 0.29", "119 InGa2 0.995 1.82 0.3 1.03", "120 In2Ga 0.973 2.27 0.4 0.76", "121 InGaZn 0.989 1.90 1.0 0.41", "122 In2Ga 0.984 1.82 1.3 0.35", "123 Ga2Zn 0.982 2.22 0.3 1.01", "124 In2Ga 1.017 1.53 0.4 0.30", "125 In3 0.995 1.64 0.7 0.71", "126 In2Ga 0.969 2.42 0.4 0.56", "127 In4 0.979 2.04 0.5 0.97", "128 In4 0.982 1.80 0.8 0.78", "129 In2GaZn 0.995 1.73 1.0 0.97", "130 InGa2Zn 0.995 1.67 0.7 1.10", "131 Ga3 0.968 2.29 0.9 0.84", "132 In3 0.976 2.19 0.3 0.83", "133 InGaZn2 1.008 1.55 0.5 0.84", "134 InGa2 0.981 1.81 0.5 0.98", "135 Ga2Zn 0.968 2.54 2.5 0.68", "136 InGaZn2 0.975 2.21 0.5 1.41", "137 In2Ga 0.970 2.63 0.2 0.62", "138 In2GaZn 1.024 1.59 0.6 1.28", "139 InGa2 0.977 2.29 0.5 1.32", "140 Ga3 0.985 1.98 0.6 0.29", "141 InGaZn 0.979 2.13 0.4 0.27", "142 Ga2Zn 1.015 1.63 0.3 1.40", "144 In2Ga2 1.002 1.67 0.5 1.05", "145 InGaZn 1.009 1.69 0.9 0.81", "146 InGaZn 0.973 2.05 0.2 0.27", "147 Ga2Zn 0.973 2.48 0.3 1.01", "148 InGa2Zn 0.998 1.60 0.6 1.37", "149 In2Ga 0.969 2.56 0.4 0.98", "150 In3Ga 0.977 1.96 1.4 0.66", "151 GaZn3 0.990 1.93 2.5 0.74", "152 Ga3 0.988 1.90 0.3 0.92", "153 In3Ga 0.974 2.25 0.4 0.67", "154 In2GaZn 0.967 2.52 1.0 1.39", "155 Ga2Zn 1.015 1.60 0.7 1.27", "156 InGaZn2 0.982 2.09 0.6 0.81", "157 InGa2 0.972 2.31 0.3 1.47", "158 In2Ga 1.056 1.39 0.6 0.83", "159 InGaZn2 0.973 2.03 1.0 0.62", "160 Ga2Zn 0.970 2.29 0.3 1.62", "161 Ga2Zn2 0.969 2.37 0.6 0.30", "162 In2Ga 0.990 1.81 0.7 0.97", "163 In2Ga2 0.972 2.16 1.7 0.93", "164 InGaZn 0.972 2.48 1.5 0.76", "165 GaZn3 0.972 2.25 0.8 0.89", "166 GaZn2 0.975 2.14 1.1 0.55", "167 In2Ga 0.983 2.09 0.4 0.88"], "mean_eV": 0.84, "standard_deviation_eV": 0.36, "mean_by_metals_eV": {"In2Zn": "0.38 at 3 sites", "InGaZn": "0.55 at 11 sites", "In3": "0.66 at 4 sites", "Ga3": "0.68 at 3 sites", "In2Ga": "0.73 at 19 sites", "InGaZn2": "0.80 at 8 sites", "In2Ga2": "0.82 at 3 sites", "In3Ga": "0.89 at 5 sites", "In4": "1.02 at 4 sites", "InGa2Zn": "1.06 at 4 sites", "In2GaZn": "1.08 at 5 sites", "Ga2Zn": "1.12 at 7 sites", "InGa2": "1.16 at 13 sites"}}, "O_on_which_no_minimum_was_kept": {"InGaZn2": 1, "In2Ga2": 1}, "cell's_gap_eV": {"r²SCAN": 1.61, "HSE06": 2.73, "DD-PBE0": 3.7, "HISS": 3.65, "HSE06, relaxed": 2.79}, "lowest_at_charge_+1": [{"site": "O 78 (InGaZn)", "its_metals_in_the_perfect_film_(and_how_many_O_each_has)": "Ga at 1.88 Å (4 O), Zn at 1.96 Å (4 O), In at 2.06 Å (6 O)", "hydrogen_is": "a hydroxyl", "hydrogen": [{"nearest_O_Å": 0.976, "next_O_Å": 1.85, "between_those_O_Å": 2.78, "nearest_O's_metals": "Zn at 1.99 Å (5 O), In at 2.07 Å (6 O)", "Bader_charge_e": 0.6}], "H's_wavenumbers_cm⁻¹": [3496, 1118, 687], "film's_change": {"furthest_move": "Ga by 1.13 Å", "move_over_0.5_Å": "1 Ga and 1 O", "bonds_broken": "1 Ga–O", "bonds_made": "2 Ga–O"}, "atoms_within_3.5_Å_xyz": "H 0.00 0.00 0.00; O 0.27 -0.68 -0.65; O -0.51 0.75 1.61; Zn -1.14 -0.53 -2.05; O -2.29 0.61 -0.87; In 2.26 -1.15 -0.29; Ga 0.47 -0.49 2.57; In -2.61 0.37 1.20; O -0.11 2.41 -1.68; O 1.97 -1.27 1.87; Zn 1.47 2.64 -0.58; O 2.87 1.17 -0.26; Ga -1.88 2.34 -1.12", "formation_energy_eV": {"r²SCAN": -1.15, "HSE06": -0.85, "DD-PBE0": -0.4, "HISS": -0.31, "HSE06, relaxed": -0.81}}, {"site": "O 111 (InGaZn2)", "its_metals_in_the_perfect_film_(and_how_many_O_each_has)": "Ga at 1.84 Å (4 O), Zn at 1.95 Å (4 O), Zn at 1.99 Å (4 O), In at 2.39 Å (6 O)", "hydrogen_is": "a hydroxyl", "hydrogen": [{"nearest_O_Å": 0.975, "next_O_Å": 2.12, "between_those_O_Å": 3.03, "nearest_O's_metals": "Ga at 1.90 Å (4 O), Zn at 2.11 Å (4 O), In at 2.49 Å (6 O)", "Bader_charge_e": 0.61}], "H's_wavenumbers_cm⁻¹": [3572, 1041, 692], "film's_change": {"furthest_move": "Zn by 2.40 Å", "move_over_0.5_Å": "3 Zn, 6 O and 1 In", "bonds_broken": "1 In–O, 1 Ga–O and 6 Zn–O", "bonds_made": "1 In–O and 6 Zn–O"}, "atoms_within_3.5_Å_xyz": "H 0.00 0.00 0.00; O -0.06 -0.97 0.06; O -0.75 1.98 0.13; Ga -1.81 -1.61 -0.28; O 2.46 0.24 -0.05; Zn 1.92 -1.47 0.57; O -0.42 0.67 2.77; In -0.69 -1.44 2.43; O -2.88 -0.34 -1.08; In -2.43 1.71 -0.95; O -2.52 -1.27 1.41; Zn -1.73 1.79 1.97; Ga 2.81 0.21 -1.81; O 1.40 -1.83 2.46", "formation_energy_eV": {"r²SCAN": -1.07, "HSE06": -0.85, "DD-PBE0": -0.46, "HISS": -0.61, "HSE06, relaxed": -0.79}}], "lowest_H⁻_at_charge_−1,_from_168_starts": [{"hydrogen_is": "H on metal", "hydrogen": [{"nearest_O_Å": 2.324, "its_metals": "In at 1.76 Å (4 O), In at 1.79 Å (5 O)", "Bader_charge_e": -0.41}], "H's_wavenumbers_cm⁻¹": [2089, 644, 431], "film's_change": {"furthest_move": "O by 1.87 Å", "move_over_0.5_Å": "2 O, 1 Ga and 1 In", "bonds_broken": "3 In–O, 1 Ga–O and 2 Zn–O", "bonds_made": "2 In–O, 1 Ga–O and 1 Zn–O"}, "atoms_within_3.5_Å_xyz": "H 0.00 0.00 0.00; In 1.55 -0.82 0.13; In -1.18 1.34 0.01; O -2.05 -0.29 -1.06; O 1.04 -0.66 2.29; O 2.53 1.03 -0.32; O 0.62 2.10 1.80; O -1.77 0.99 2.11; O 0.75 -0.95 -2.72; O -0.64 2.31 -1.83; Ga -0.09 0.73 2.93; O 1.18 -2.75 -0.48; Zn -1.21 -0.98 -2.66", "formation_energy_eV": {"r²SCAN": 0.48, "HSE06": 0.44, "DD-PBE0": 0.03, "HISS": 0.13, "HSE06, relaxed": 0.4}}, {"hydrogen_is": "H on metal", "hydrogen": [{"nearest_O_Å": 2.679, "its_metals": "Zn at 1.74 Å (4 O), In at 2.14 Å (5 O), In at 2.36 Å (5 O)", "Bader_charge_e": -0.5}], "H's_wavenumbers_cm⁻¹": [1177, 922, 739], "film's_change": {"furthest_move": "O by 0.41 Å"}, "atoms_within_3.5_Å_xyz": "H 0.00 0.00 0.00; Zn 0.14 -0.14 1.73; In -1.77 -1.20 -0.18; In -0.70 1.74 -1.43; O -2.19 0.19 1.52; O -0.57 -2.49 0.97; O -2.35 0.47 -1.38; O 1.34 2.09 -1.30; O 0.84 1.83 2.00; O 1.89 -1.22 1.92; O -1.42 2.82 0.31; Zn 2.06 2.39 0.47; O -1.37 -2.11 -2.13; O -0.21 0.49 -3.28; O 2.45 -1.05 -2.02; Ga 2.41 -2.28 0.55; Ga 1.60 0.09 -3.09; O -0.78 -0.95 3.27", "formation_energy_eV": {"r²SCAN": 0.49, "HSE06": 0.39, "DD-PBE0": -0.03, "HISS": 0.04, "HSE06, relaxed": 0.33}}], "level_(+1/−1)_with_H⁻_alone_at_−1,_from_the_conduction_edge_eV": {"r²SCAN": 0.81, "HSE06": 0.62, "DD-PBE0": 0.22, "HISS": 0.33, "HSE06, relaxed": 0.57}, "methods_agree_on_its_sign": true, "lowest_hydroxyls_beside_two_trapped_electrons_at_charge_−1,_from_374_starts": [{"hydrogen_is": "a hydroxyl", "hydrogen": [{"nearest_O_Å": 0.976, "next_O_Å": 2.09, "between_those_O_Å": 2.93, "nearest_O's_metals": "Zn at 2.03 Å (4 O), Zn at 2.05 Å (4 O), Ga at 2.22 Å (5 O)", "Bader_charge_e": 0.59}], "trapped_electrons": {"of_the_highest_filled_level": "In with 4 O has 21% (and gains 0.61 e), In with 4 O has 16% (and gains 0.45 e)", "closest_of_those_metals": "In–In at 2.74 Å, against 3.36 in the perfect film"}, "H's_wavenumbers_cm⁻¹": [3549, 884, 824], "film's_change": {"furthest_move": "O by 1.86 Å", "move_over_0.5_Å": "3 O, 2 Ga and 1 In", "bonds_broken": "3 In–O, 2 Ga–O and 2 Zn–O", "bonds_made": "2 In–O, 1 Ga–O and 1 Zn–O"}, "atoms_within_3.5_Å_xyz": "H 0.00 0.00 0.00; O -0.06 -0.78 -0.58; O 1.31 1.11 1.18; Zn 1.05 -2.00 0.65; Zn 0.71 -0.44 -2.43; O -2.47 -0.47 0.73; Ga -2.20 -0.93 -1.12; O 0.13 -1.43 2.25; In 2.41 1.61 -0.48; Ga 0.13 2.60 1.48; Ga -1.67 -1.43 2.10; O -1.37 -0.24 -2.76; O 1.34 1.49 -2.41; O 0.64 3.19 -0.29; O -1.78 2.32 -1.65; O -1.72 2.73 1.09; In 1.08 0.25 3.26", "formation_energy_eV": {"r²SCAN": -0.62, "HSE06": -0.74, "DD-PBE0": -1.12, "HISS": -0.91, "HSE06, relaxed": -0.77}, "notes": ["The film doesn't go back once this form is undone, but in r²SCAN stays 0.38 eV over where it began, which could hide a gain of its own."]}], "that_level_with_the_lower_of_H⁻_and_a_hydroxyl_beside_two_trapped_electrons_eV": {"r²SCAN": 0.26, "HSE06": 0.06, "DD-PBE0": -0.33, "HISS": -0.15, "HSE06, relaxed": 0.02}, "methods_agree_on_that_one's_sign": false, "notes": ["In the search, the defect was undone at 64 minima of charge +1, and the film gained under 0.05 eV at each."], "run_times": ["rough r²SCAN relaxations of a search, in our DFT code, 136 runs (168 to 169 atoms): 126 to 2,730 s each on 4 vCPUs (AMD EPYC, Intel Xeon).", "rough r²SCAN relaxations of a search, in our DFT code, 13 runs (168 to 169 atoms): 49 to 462 s each on 8 vCPUs (AMD EPYC).", "rough r²SCAN relaxations of a search, in our DFT code, 3 runs (169 atoms): 37 to 41 s each on one H100.", "rough r²SCAN relaxations of a search, in our DFT code, 25 runs (169 atoms): 11 to 69 s each on one H200.", "r²SCAN single points at the search's sites, with the search for lower states, in our DFT code, 4 runs (169 atoms): 85 to 102 s each on one H200.", "r²SCAN relaxation and single point, in our DFT code, 8 runs (168 to 169 atoms): 12 to 20 s each on one H200.", "single points in HSE06, DD-PBE0, HISS, with the search for lower states, in our DFT code, 17 runs (168 to 169 atoms): 39 to 81 s each on one H200.", "HSE06 relaxation and single point, in our DFT code, 7 runs (168 to 169 atoms): 22 to 32 s each on one H200.", "single points in r²SCAN, HSE06, DD-PBE0, HISS, with the search for lower states, in our DFT code (168 atoms): 133 s on one H200.", "single points in HSE06, with the search for lower states, in our DFT code (168 atoms): 43 s on one H200.", "the whole cell's rough r²SCAN force constants, by finite differences, in our DFT code, 13 runs (169 atoms): 121 to 203 s each on one H200.", "HSE06 relaxation and single point, in our DFT code, 3 runs (169 atoms): 25 to 28 s each on one H100.", "r²SCAN saddle search and single point, in our DFT code, 9 runs (169 atoms): 13 to 26 s each on one H200.", "HSE06 saddle search and single point, in our DFT code, 5 runs (169 atoms): 28 to 39 s each on one H100.", "the whole cell's rough r²SCAN force constants, by finite differences, in our DFT code, 6 runs (169 atoms): 139 to 196 s each on one H100.", "HSE06 saddle search and single point, in our DFT code, 8 runs (169 atoms): 28 to 86 s each on one H200.", "the molecule H₂ in each method, in our DFT code (2 atoms): 50 s on one H200.", "r²SCAN saddle search and single point, in our DFT code, 4 runs (169 atoms): 368 to 470 s each on 8 vCPUs (Intel Xeon).", "single points in HSE06, DD-PBE0, HISS, with the search for lower states, in our DFT code, 6 runs (169 atoms): 40 to 61 s each on one H100.", "r²SCAN relaxation and single point, in our DFT code, 3 runs (168 to 169 atoms): 192 to 705 s each on 8 vCPUs (AMD EPYC, Intel Xeon).", "r²SCAN force constants by finite differences, in our DFT code, 7 runs (169 atoms): 13 to 23 s each on one H200.", "r²SCAN force constants by finite differences, in our DFT code, 2 runs (169 atoms): 709 to 1,211 s each on 8 vCPUs (Intel Xeon)."]}